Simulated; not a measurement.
{"formula": "HfNbGeC", "space_group": "P-3m1", "property": "optical response and colour of a metal", "method": {"name": "r²SCAN", "program": "dft", "known_error": "In our tests on 21 metals, its reflectance near 633 nm missed the measured one by 4 percentage points in the median, but by 19 to 28 in copper, TiN and AuAl₂, and in an earlier test by 38 in VN."}, "notes": ["The spectrum is that of independent particles, without local fields or spin–orbit coupling. The free electrons' damping isn't calculated, but taken as 0.1 eV. The transitions between bands are smeared by 0.1 eV, and their lifetimes, which would smooth peaks and dips, are left out.", "A reflectance is a flat surface's at normal incidence, and the colour is that of its mirror reflection in daylight. They and ε are means over polarisations. The film is free-standing and has that mean ε, and the sunlight is AM1.5G. The sphere is far smaller than the wavelength, and a value for a range is a mean over photon energy.", "The lowest plasmon is taken as the first energy at which ε₁ rises through zero with an ε₂ under 2, or under 5 if that zero is sharp. The strongest peak of energy loss can lie far higher. Over 8 eV ε₁ often grazes zero, so the plasmon can be many eV wide, and another zero could have counted. Its energy hasn't been tested against measurement."], "structure": {"cell": {"a": 3.27, "c": 13.025}, "sites": [["Hf", "2d", "1/3", "2/3", 0.0972], ["Nb", "2d", "1/3", "2/3", 0.4116], ["Ge", "2d", "1/3", "2/3", 0.7417], ["C", "1a", 0, 0, 0], ["C", "1b", 0, 0, 0.5]], "relaxed_in": "r²SCAN", "starting_structure": "a calculated one from the Open Quantum Materials Database"}, "values": {"unscreened_plasma_energy_of_free_electrons_eV": 4.27, "least_unscreened_plasma_energy_over_polarisations_eV": 3.24, "polarisation_of_plasmon_and_onset": "across c", "lowest_plasmon_eV": 20.5, "interband_onset_eV": null, "reflectance_percent": {"450 nm": 49, "550 nm": 50, "633 nm": 49, "650 nm": 49}, "permittivity_at_633_nm": {"ε1": 5.0, "ε2": 19}, "interband_ε2": {"0.5 eV": 57, "0.75 eV": 46, "1 eV": 37, "1.25 eV": 23, "1.5 eV": 21, "2 eV": 19, "3 eV": 16, "5 eV": 11}, "colour_CIELAB": {"L*": 76, "a*": 0, "b*": 0, "C*": 0}, "sunlight_absorbed_by_an_opaque_piece_percent": 44, "daylight_through_a_10_nm_film_percent": 23, "width_of_hyperbolic_range_eV": 0.0, "absorption_of_a_small_sphere_in_water_um2_per_um3": {"400 to 700 nm": 13, "700 to 1350 nm": 5.8}, "mean_interband_ε2_from_800_to_2500_nm": 35}, "ground_state": {"method": "r²SCAN", "program": "dft", "energy_above_hull_meV_per_atom": 55, "magnetic_order": "none"}, "notes_on_the_results": {"notes": ["The free electrons' plasma energy is 4.27 eV (4.7 across c and 3.2 along c). The plasmon is given for light polarised across c, where the crystal conducts best. That polarisation's ε₁ first rises through zero at 1.40 eV, but with an ε₂ of 21 that is too damped to count as a plasmon. The lowest zero that is sharp, or has little loss, is the plasmon at 20.50 eV.", "Up to 8 eV, the mean ε₂ of the transitions between bands has a local peak of 62 at 0.4 eV. For light polarised across c, the ε₂ of the transitions between bands is already over 1 at 0.3 eV, the lowest energy that is looked at, so no onset is given. A clear window, in which it stays under 1 just above the plasmon, is looked for only where the plasmon lies under 5 eV.", "At 633 nm, depending on the polarisation, it reflects 50% across c and 47% along c, a contrast of 2 points by the unrounded values.", "The absorption of a small sphere of it in water has no strong, clear peak between 0.5 and 5 eV, but rises to 48 μm² per μm³ by 5 eV. The sphere's plasmon needs ε₁ near −3.5 and a small ε₂.", "From 4.06 eV to 5.77 eV, ε₁ is negative for one polarisation and positive for another, and that is the widest of several such stretches. But to count as hyperbolic it has to be larger in size than ε₂ in both, and no such range is 0.05 eV wide. Within that stretch it comes nearest at 4.80 eV, where ε is −2.3 + 11i across c and 2.6 + 13i along c."]}, "run_times": {"this_property": ["r²SCAN single point with independent-particle optics (8 atoms, 676 k-points, 116 bands, k·p interpolation between the k-points): 79 s on 4 vCPUs (AMD EPYC)."]}}